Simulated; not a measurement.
{"formula": "Ta5Nb5Ir2", "space_group": "C2/m", "property": "Bader charges", "method": {"name": "r²SCAN, with Bader's analysis of the density", "program": "our DFT code", "known_error": "In our tests on over 100 crystals, our DFT code's and VASP's mean charges of an element differed by 0.01 e in the median, and by about 0.3 e at most, in perchlorates, where our DFT code's match a calculation with all the electrons."}, "notes": ["Sites are numbered by element in the order of the structure's list, and are given only where an element's atoms differ by 0.05 e or more.", "A Bader charge is not an oxidation state: in a salt it's usually smaller, and in an alloy it also counts how the atoms share the space.", "Our own script averages the atoms' charges, and gives any maximum of the density on a bond between two like atoms of a non-metal or metalloid to those atoms.", "Electrons between the atoms, as in an electride, count as an atom's unless the density has a maximum there.", "The values leave out spin–orbit coupling."], "values": {"mean_charges_e": {"Ta": 0.23, "Nb": 0.47, "Ir": -1.75}, "charges_of_unlike_sites_e": {"Ta1": 0.19, "Ta2": 0.5, "Ta3": -0.03, "Nb1": 0.19, "Nb2": 0.62, "Nb3": 0.48}, "mean_basin_volumes_Å3": {"Ta": 17.0, "Nb": 15.6, "Ir": 22.1}}, "structure": {"cell": {"a": 13.839, "b": 4.596, "c": 7.994, "beta": 125.47}, "sites": [["Ta", "2a", 0, 0, 0], ["Ta", "4i", 0.0858, 0, 0.4202], ["Ta", "4i", 0.1662, 0, 0.8371], ["Nb", "2d", 0, 0.5, 0.5], ["Nb", "4i", 0.2499, 0, 0.2566], ["Nb", "4i", 0.4177, 0, 0.0865], ["Ir", "4i", 0.3335, 0, 0.6683]], "relaxed_in": "r²SCAN", "starting_structure": "a calculated one from the Alexandria database"}, "ground_state": {"method": "r²SCAN", "program": "our DFT code", "energy_above_hull_meV_per_atom": 79, "magnetic_order": "none"}, "run_times": {"this_property": ["Our DFT code, r²SCAN single point with Bader charges (12 atoms, 480 k-points): 18 s on 16 vCPUs (AMD EPYC)."]}}